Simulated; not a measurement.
{"formula": "InCrO2", "space_group": "R-3m", "property": "magnetic moments under pressure", "method": {"name": "r²SCAN+U (U = 1 eV on Cr), from cells of slightly less and more volume with the shape and atoms relaxed, at 0 K", "program": "dft", "known_error": "In our tests of r²SCAN on three strongly magnetic metals, the net moment's fall with pressure was within 12% of the measured one in two of them, but three times too small in YFe₂, and in 29 crystals whose d ln m/d ln V was 1 or more, another meta-GGA found no magnetic order in half, and typically differed by a factor of two in the rest."}, "notes": ["The remaining notes are on the crystal's structure and ground state.", "r²SCAN+U can choose the wrong magnetic order, or give one to a crystal that really has none."], "caution": "The crystal's structure or ground state is in some doubt; see the notes after the results.", "structure": {"cell": {"a": 2.992, "c": 19.562}, "sites": [["In", "3a", 0, 0, 0], ["Cr", "3b", 0, 0, 0.5], ["O", "6c", 0, 0, 0.1149]], "relaxed_in": "r²SCAN+U (U = 1 eV on Cr)", "starting_structure": "a calculated one from the Alexandria database"}, "values": {"log_moment_slope_with_log_volume": 0.22, "hydrostatic_bulk_modulus_GPa": 154}, "ground_state": {"method": "r²SCAN+U", "program": "dft", "energy_above_hull_meV_per_atom": 23, "magnetic_order": "antiferromagnetic"}, "notes_on_the_results": {"notes": ["With 2% less and more volume (steps of 0.02 in ln V), and the shape and atoms relaxed, in the same magnetic order, the pressure changes by +3.21 and −2.94 GPa, which is a bulk modulus of 154 GPa. Each 1% of volume changes a by 0.38% and c by 0.23%.", "The integral of the spin density's size, which is 0.76 μB per atom, changes by −0.43% when squeezed and by +0.43% when stretched, so d ln m/d ln V is 0.22.", "The remaining notes are on the crystal's structure and ground state.", "In its magnetic order, a distortion strains the crystal by up to 0.2% and shifts atoms by up to 0.01 Å, which is averaged out in the structure that is given.", "The crystal comes out as a metal with its U, which suits insulators: a U favours moments, and an order of charges or orbitals that would open a gap can be missed."]}, "run_times": {"this_property": ["r²SCAN+U relaxation in a fixed cell, 7 runs (16 atoms, 200 k-points, spin-polarised): from 15 s (1 step) to 32 s (4 steps) on 16 vCPUs (AMD EPYC), summing to 2.9 min."]}}